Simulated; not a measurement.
{"series": "RuCl4* + B* → RuCl3* + BCl* on Ru(0001)", "what_changes": "the layer that covers the face", "about": "These values are gathered from the members' own records, and the series may have further members that aren't given here. A pair of members is compared in the methods that have both. The methods disagree on it if two put it in opposite orders, each by more than any stated margin, and it's otherwise too close to tell if one is within that margin. Signs are counted likewise. A percentage is null where the mean size is within the margin. Agreement between methods doesn't show that they're right.", "quantities": [{"quantity": "the top above the reactants, in eV", "methods_and_checks": ["Plane-wave PAW DFT. rev-vdW-DF2 made the structures and vibrations, from starts that learned potentials proposed, and r²SCAN+rVV10, optB88-vdW and RPBE are single points on those structures. optB88-vdW is close kin to rev-vdW-DF2, so their agreement shows little. RPBE has no dispersion, so it binds large fragments too weakly, to the slab and to each other. A star marks what is adsorbed. Energies are electronic, with no zero-point energy unless they say so. PET-MAD ran with D3 dispersion. A covered cell keeps its whole layer, and no barrier to getting through that is counted. Against 15 barriers of small molecules on Ru, Rh, Ir and NiAl, derived from measurements (three are those of functionals that match molecular beams, one of them RPBE), the mean absolute error was 0.41 eV (46% of the mean size) in rev-vdW-DF2, 0.50 (55%) in r²SCAN+rVV10, 0.35 (39%) in optB88-vdW and 0.16 (18%) in RPBE. On average rev-vdW-DF2 put the 7 from the gas 0.56 eV (77%) too low, the 5 splittings on the surface 0.29 eV (31%) too low and the 3 recombinations 0.28 eV (22%) too high. In rev-vdW-DF2, 29 differences between them of over 0.2 eV (0.87 on average) were 58% off, and 86% had the right sign. So rev-vdW-DF2 missed our pass mark (0.2 eV and 25%, with differences under 50% off and 85% right in sign). RPBE met it. Trends between faces are barely tested. No measured case had a halogen, a precursor or a large ligand, or was on Mo or a silicide. That check is of clean faces. Among spectators only two values were checked, water's binding among O on Ru and CO's barrier to burning among O on Rh (with 0.44 of a layer, against the measured 0.5), and the mean absolute error was 0.18 eV (20% of the mean size) in rev-vdW-DF2, 0.33 (37%) in r²SCAN+rVV10, 0.18 (21%) in optB88-vdW and 0.27 (30%) in RPBE. These are too few for a pass."], "members": [{"member": "none", "rev-vdW-DF2": 0.64, "r²SCAN+rVV10": 0.7, "optB88-vdW": 0.64, "RPBE": 0.63}, {"member": "B*, 24 in the cell, or 23.6 a nm²", "note": "On the lowest proposed path DFT found no saddle, and its start relaxed straight to the products. Its own record lists doubts. ", "rev-vdW-DF2": 0.78, "r²SCAN+rVV10": 0.83, "optB88-vdW": 0.64, "RPBE": 0.72}], "agreement": {"margin": 0.05, "all methods but RPBE": {"on_each_member's_sign": {"agree": 2, "disagree": 0}, "on_each_pair's_order": {"agree": 0, "disagree": 0, "too_close_to_tell": 1}}, "all methods": {"on_each_member's_sign": {"agree": 2, "disagree": 0}, "on_each_pair's_order": {"agree": 0, "disagree": 0, "too_close_to_tell": 1}}, "r²SCAN+rVV10 against rev-vdW-DF2": {"on_each_member's_sign": {"agree": 2, "disagree": 0}, "on_each_pair's_order": {"agree": 1, "disagree": 0}, "mean_difference": 0.055, "mean_absolute_difference_as_percent_of_the_mean_size": 7.7, "mean_absolute_difference_in_changes_between_members_as_percent_of_their_mean_size": 7.1}, "optB88-vdW against rev-vdW-DF2": {"on_each_member's_sign": {"agree": 2, "disagree": 0}, "on_each_pair's_order": {"agree": 0, "disagree": 0, "too_close_to_tell": 1}, "mean_difference": -0.07, "mean_absolute_difference_as_percent_of_the_mean_size": 9.9, "mean_absolute_difference_in_changes_between_members_as_percent_of_their_mean_size": 100.0}, "RPBE against rev-vdW-DF2": {"on_each_member's_sign": {"agree": 2, "disagree": 0}, "on_each_pair's_order": {"agree": 1, "disagree": 0}, "mean_difference": -0.035, "mean_absolute_difference_as_percent_of_the_mean_size": 4.9, "mean_absolute_difference_in_changes_between_members_as_percent_of_their_mean_size": 35.7}}}]}